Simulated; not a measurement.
{"formula": "PtO2N2", "space_group": "R-3m", "property": "spin–orbit splittings at the band edges", "method": {"name": "r²SCAN with spin–orbit coupling", "program": "dft", "known_error": "In our tests on 11 semiconductors with no atom heavier than tellurium, r²SCAN's split-off energies were typically 5% under the measured ones (in Carrier and Wei, arXiv:cond-mat/0403409), while its gaps are usually too narrow, and its spin splittings have had only one test against measurement (Sakano et al., arXiv:1205.3005)."}, "notes": ["The bands, and so the gap, were made self-consistent with spin–orbit coupling, with no atom moved.", "The crystal has an inversion, which with time reversal keeps every level twofold, so no band's spins are split.", "Coordinates of k are in the reciprocal axes of the conventional cell.", "The remaining notes are on the crystal's structure and ground state.", "In our tests on compounds of Rh, Ir, Pd, Pt or Au with oxygen or a halogen, the gap in r²SCAN+rVV10 was typically 30 to 50% narrower than HSE06's, which may itself be too wide."], "structure": {"cell": {"a": 3.134, "c": 23.612}, "sites": [["Pt", "3a", 0, 0, 0], ["O", "6c", 0, 0, 0.2942], ["N", "6c", 0, 0, 0.4768]], "relaxed_in": "r²SCAN+rVV10", "starting_structure": "a calculated one from the Alexandria database"}, "values": {"r²SCAN_gap_without_the_coupling_eV": 2.02, "r²SCAN_gap_with_the_coupling_eV": 2.04, "valence_top_at": "near k = (0, 0.13, 0.12)", "conduction_bottom_at": "near k = (0, 0.37, 0.54)", "valence_spin_splitting_meV": 0, "valence_spin_splitting_coefficient_α_eV_Å": 0, "conduction_spin_splitting_meV": 0, "conduction_spin_splitting_coefficient_α_eV_Å": 0}, "ground_state": {"method": "r²SCAN+rVV10", "program": "dft", "energy_above_hull_meV_per_atom": 73, "magnetic_order": "none"}, "notes_on_the_results": {"notes": ["Without the coupling, neither edge is a threefold level that lies clear of the other bands, so no split-off energy is given."]}, "run_times": {"this_property": ["r²SCAN single point, 2 runs (5 atoms): 5 s (169 k-points) and 7 s (722 k-points) on 4 vCPUs (AMD EPYC).", "r²SCAN single point with band energies, 3 runs (5 atoms, 169 k-points): from 5 s (bands at 15 k-points) to 6 s (bands at 42 k-points) on 4 vCPUs (AMD EPYC), summing to 17 s.", "r²SCAN+SOC single point with band energies (5 atoms, 169 k-points, with a search for the band edges over many further k-points): 6 s on 16 vCPUs (AMD EPYC).", "Together these used 3.5 vCPU-minutes."]}}